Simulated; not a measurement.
{"formula": "NaZnVO4", "space_group": "I-4", "property": "electric field gradients and quadrupole couplings", "method": {"name": "r²SCAN", "program": "dft", "known_error": "In our tests on 74 crystals, 83 quadrupole couplings of various elements lay typically 10% from the measured ones, and within 25% four times in five, though small ones can be far off."}, "notes": ["The gradients are for atoms at rest. Vzz is the tensor's principal value of largest size. A coupling is the size of eQVzz/h, for the isotope's tabulated quadrupole moment Q (Stone, IAEA, INDC(NDS)-0833, 2021).", "The remaining notes are on the crystal's structure and ground state.", "In a chromate or an alkali metal's vanadate, the gap in r²SCAN can be too wide, as four were by 15 to 23% in our tests."], "caution": "The crystal's structure or ground state is in some doubt; see the notes after the results.", "values": {"sites": {"Na": {"Vzz_1e21_V_per_m2": 1.07, "asymmetry": 0.0, "Vzz_axis": "along c", "isotope": "23Na", "quadrupole_coupling_size_MHz": 2.69, "highest_NQR_line_MHz": 1.34}, "Zn": {"Vzz_1e21_V_per_m2": 2.02, "asymmetry": 0.0, "isotope": "67Zn", "quadrupole_coupling_size_MHz": 5.95, "highest_NQR_line_MHz": 1.79}, "V": {"Vzz_1e21_V_per_m2": -0.97, "asymmetry": 0.0, "isotope": "51V", "quadrupole_coupling_size_MHz": 1.21, "highest_NQR_line_MHz": 0.26}, "O": {"Vzz_1e21_V_per_m2": 3.68, "asymmetry": 0.46, "isotope": "17O", "quadrupole_coupling_size_MHz": 2.28, "highest_NQR_line_MHz": 0.659}}}, "structure": {"cell": {"a": 5.162, "c": 7.99}, "sites": [["Na", "2a", 0, 0, 0], ["Zn", "2b", 0, 0, 0.5], ["V", "2c", 0, 0.5, 0.25], ["O", "8g", 0.1579, 0.278, 0.372]], "relaxed_in": "r²SCAN", "starting_structure": "a calculated one from the Alexandria database"}, "ground_state": {"method": "r²SCAN", "program": "dft", "energy_above_hull_meV_per_atom": 20, "magnetic_order": "none"}, "notes_on_the_results": {"notes": ["The remaining notes are on the crystal's structure and ground state.", "Another structure of this formula, one from the Materials Project in space group P6_3, lies 15 meV per atom below the crystal."]}, "run_times": {"this_property": ["r²SCAN single point with electric field gradients (7 atoms, 7×7×7 k-mesh): 9 s on 4 vCPUs (Intel Xeon)."]}}